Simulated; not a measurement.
{"formula": "MnSeO4", "space_group": "Cmcm", "property": "core-level binding energy in X-ray photoemission", "of": {"line": "Se 3d5/2"}, "method": {"name": "HSE06 without the valence electrons' spin–orbit coupling, with a core electron taken out of one atom in a supercell of 48 atoms, and the valence electrons relaxed (ΔSCF)", "program": "our DFT code", "known_error": "In our tests without moments, this calculation in HSE06 put 15 measured lines of elements past Ti too low by 0.4 to 2.8 eV, so only differences between one element's crystals should be set against measurements."}, "notes": ["The spins were started in the crystal's antiferromagnetic order, but without its U.", "Counted from the valence band's top, an energy tells as much of that top as of the atom's charge, and a spectrum that is counted from the Fermi level would lie higher.", "The energies are the calculation's own, with no measured line to set their scale. In the supercell, our DFT code's search for a lower state of the electrons was off. Satellites, vibrations and surfaces are left out.", "The remaining notes are on the crystal's structure and ground state.", "In our tests on oxides of divalent Mn or Ni, the gap in r²SCAN with a U was mostly too narrow, by up to 1.8 eV.", "r²SCAN+U can choose the wrong magnetic order, or give one to a crystal that really has none."], "values": {"binding_energy_from_the_valence_band_top_eV": 57.54, "counted_from": "the valence band's top"}, "structure": {"cell": {"a": 5.565, "b": 8.361, "c": 6.816}, "sites": [["Mn", "4a", 0, 0, 0], ["Se", "4c", 0, 0.3539, 0.25], ["O", "8f", 0, 0.2485, 0.0489], ["O", "8g", 0.2436, 0.4706, 0.25]], "relaxed_in": "r²SCAN+U (U = 1.7 eV on Mn)", "starting_structure": "a calculated one from the Materials Project"}, "ground_state": {"method": "r²SCAN+U", "program": "our DFT code", "energy_above_hull_meV_per_atom": 60, "magnetic_order": "antiferromagnetic"}, "repeats": [{"of": "a core-hole calculation", "report": ["By VASP in HSE06, with a hole in the same supercell, the binding energies of Se 3d5/2 are Se 57.23 eV. VASP gives no absolute energies, so one constant is added to its own, which makes the codes agree for a small cell of BeSe. That constant, and any corrections for the k-points and the hole's images, aren't checked."], "run_times": {"this_calculation": ["Our DFT code, HSE06 ΔSCF core-level binding energy from a ground state and a spin-polarised core-hole run (16 atoms, 2×2×2 k-mesh): 32 s on 16 vCPUs (Intel Xeon)."]}}], "notes_on_the_results": {"notes": ["The same calculation in plain r²SCAN gives 59.43 eV. Part of that difference is the core's own, and alike in all of the element's crystals.", "The hole leaves the supercell charged. Our DFT code adds 0.70 eV for its periodic images, with the electrons' permittivity of 3.3 to 3.6 that it gives in PBEsol+U."]}, "run_times": {"this_property": ["Our DFT code, HSE06 single point (12 atoms, 36 k-points, spin-polarised): 22 s on 16 vCPUs (AMD EPYC).", "Our DFT code, PBEsol+U DFPT permittivity and Born charges with their ground state (12 atoms, 144 k-points, further k-points of its own for the field's response, spin-polarised): 41 s on 16 vCPUs (AMD EPYC).", "pydefect, image-charge correction: 1 s on 4 vCPUs (AMD EPYC).", "Our DFT code, HSE06 ΔSCF core-level binding energy from a ground state and a core-hole run (48 atoms, 9 k-points, spin-polarised): 15 min on 16 vCPUs (AMD EPYC).", "Our DFT code, r²SCAN+U single point (12 atoms, 36 k-points, spin-polarised): 10 s on 4 vCPUs (AMD EPYC).", "Our DFT code, r²SCAN single point (12 atoms, 36 k-points, spin-polarised): 9 s on 4 vCPUs (AMD EPYC).", "Our DFT code, r²SCAN ΔSCF core-level binding energy from a ground state and a core-hole run (48 atoms, 9 k-points, spin-polarised): 56 s on 16 vCPUs (AMD EPYC).", "Together these used 4.5 vCPU-hours."]}}